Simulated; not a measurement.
{"fragment": "I", "formula": "I", "covered_by": "O*, 20 in the cell, or 13.7 a nm²", "face": "θ-CuAl₂(001)", "about": "Part of a network of reactions for the thermal atomic layer deposition of CuAl2 on itself. The slab was cut from the crystal at rev-vdW-DF2's lattice (a = 6.044, c = 4.870 Å), and is 7.1 Å thick, with its lowest 55% of atoms held and Al outermost. In rev-vdW-DF2 it had the lowest surface energy of 29 endings of 9 low-index faces that aren't polar, each in its smallest cell, at chemical potentials midway between those of the film's equilibria with its two neighbouring solids. In rev-vdW-DF2's tests of this slab with Cl, CO and an adatom, a finer k-mesh than the energies' moved an energy of adsorption by up to 0.07 eV (5.8%), a wider cell (where the site was the same) by 0.02 eV (1.8%), and more held layers by 0.10 eV (8.0%), where the percentages are of those energies' mean size. The film is taken to be this form of the crystal, though it may grow in another, or be amorphous.", "method": "Plane-wave PAW DFT in our DFT code. rev-vdW-DF2 made the structures and vibrations, from starts that learned potentials proposed, and r²SCAN+rVV10, optB88-vdW and RPBE are single points on those structures. optB88-vdW is close kin to rev-vdW-DF2, so their agreement shows little. RPBE has no dispersion, so it binds large fragments too weakly, to the slab and to each other. A star marks what is adsorbed. Energies are electronic, with no zero-point energy unless they say so. PET-MAD ran with D3 dispersion. The slab is Al64Cu24, with its lowest 48 atoms held, in a cell of 1.46 nm² by 25 Å, with a dipole correction. Its k-mesh is 3×3 for structures and 3×3 for energies, which are extrapolated from a Gaussian smearing of 0.2 eV. Each energy had a search for lower electronic states. rev-vdW-DF2's also tested for a magnet, and the other methods have spin only where it found one. In a bond or a structure the slab's atoms are marked (s) and the layer's (l), and z is from the slab's highest atom under the layer alone. Atoms count as bonded within 1.22 times the sum of their covalent radii plus 0.1 Å, and hollows of different stacking aren't told apart. Wavenumbers are with the slab held still, so by the reduced mass the stretch of a bond to one of its atoms is too low, by up to about half where that atom is much the lighter. The layer is held still too, so the stretch of a heavy atom's bond to one of its light atoms can be several times too low. The layer's copies are spectators, and whatever the equation names is added to them. Every structure has that same count, which stay whole on the slab but are arranged anew, and its energy is taken against the layer alone, as its own search arranged it, which needn't be the lowest way. What is added can squeeze the spectators into the rest of a small cell, which can cost more than on a wide face at this coverage. Only a metal atom that is added, bare or in a complex, may bond to spectators, and not if one of its ligands is their like. Any other bond to one counts as another species, and so as another step. Whether such a layer would form, or last at a process's temperature, isn't tested here.", "the_layer_alone_in_rev-vdW-DF2": {"copies_by_their_bonds": {"O to 3 Al": 12, "O to 2 Al and 1 Cu": 6, "O to 2 Al": 2}, "copies_under_a_slab_atom": 3, "it_rebuilds_the_face": "It moves atoms of the slab by up to about 1.8 Å."}, "known_errors": ["Against 9 binding energies of H, O and small molecules on Ru, Rh and Ir, derived from measurements, the mean absolute error was 0.33 eV (29% of the mean size) in rev-vdW-DF2, 0.49 (43%) in r²SCAN+rVV10, 0.33 (29%) in optB88-vdW and 0.29 (25%) in RPBE. In rev-vdW-DF2, all of them were too strong. RPBE's error is mostly that of NH₃ and two alkanes, which it binds too weakly or not at all. In rev-vdW-DF2, 7 differences between them of over 0.2 eV (0.61 on average) were 25% off, and 100% had the right sign. So rev-vdW-DF2 missed our pass mark (0.2 eV and 25%, with differences under 50% off and 85% right in sign). Trends between faces are barely tested. No measured case had a halogen, a precursor or a large ligand, or was on Mo or a compound.", "That check is of clean faces. Among spectators only two values were checked, water's binding among O on Ru and CO's barrier to burning among O on Rh (with 0.44 of a layer, against the measured 0.5), and the mean absolute error was 0.18 eV (20% of the mean size) in rev-vdW-DF2, 0.33 (37%) in r²SCAN+rVV10, 0.18 (21%) in optB88-vdW and 0.27 (30%) in RPBE. These are too few for a pass.", "A lower arrangement may exist. A fragment that is no step's reactant has seldom had such a start.", "Of 161 random states and tops on covered faces, a search twice as long from another seed found one lower by over 0.1 eV for 29 (18%), by 1.12 eV at most, and only a higher one for 25. It found one for 1 of the 2 that had none.", "In 14 random cases with no spin in the narrower cells, VASP's r²SCAN+rVV10 gave the saddles' heights over their two ends within 0.008 eV of this program's on average (1.0% of their mean size), and 0.04 eV at worst."], "search": "The learned potential PET-MAD relaxed 64 starts, and then 48 changes to the lowest. Some were set aside, as two spectators came within bonding distance (10 starts); one of the slab's atoms left its site (1 start). Another learned potential relaxed the lowest again. DFT relaxed 5 of the proposed structures.", "reaction": "I(g) → I*", "its_energy_eV": {"covered": {"r²SCAN+rVV10": -3.35, "optB88-vdW": -3.43, "RPBE": -2.93, "signs": "agree"}, "clean": {"rev-vdW-DF2": -2.84, "r²SCAN+rVV10": -2.98, "optB88-vdW": -2.83, "RPBE": -2.38}}, "rise_from_the_clean_face_eV": {"rev-vdW-DF2": -0.45, "r²SCAN+rVV10": -0.37, "optB88-vdW": -0.61, "RPBE": -0.54, "range": "0.24 eV, 49% of their mean size (0.24 eV without RPBE)", "signs": "agree"}, "in_rev-vdW-DF2": {"bonded": "I to 2 Al", "bonded_on_the_clean_face": "I to 2 Al", "bonds_to_the_slab_Å": {"I1–Al(s)": [2.73, 2.76]}, "bader_charge_e": -0.72, "work_function_eV": {"the_layer_alone": 4.37, "with_it": 4.45}, "wavenumbers_cm-1": "46 74 122", "to_the_nearest_spectators_Å": ["I1–O(l) 3.16", "I1–O(l) 3.47", "I1–O(l) 3.61"], "structure_Å": "I1 0.00 0.00 2.39; Al(s) -1.36 1.49 0.55; Al(s) 1.63 0.52 0.22; O(l) 0.30 1.78 -0.20; O(l) -2.56 0.23 0.06; O(l) 1.91 -1.23 -0.41"}, "notes_on_the_results": {"doubts": ["I*, with the layer, moves an atom of the slab by about 2.39 Å, so it doesn't simply lie on the face as that was cut."]}, "run_times": ["a search for a fragment's layers with the learned potential PET-MAD (120 atoms): 2,505 s on 16 vCPUs (AMD EPYC).", "anneals by molecular dynamics, and relaxations with a learned potential, and not DFT (108 atoms): 103 s on one shared H100.", "relaxations with a learned potential, and not DFT, 2 runs (108 to 109 atoms): 1 to 2 s each on one shared H100.", "rev-vdW-DF2 relaxation of a slab in our DFT code, 10 runs (108 to 109 atoms): 88 to 865 s each on 16 vCPUs (AMD EPYC, Intel Xeon).", "rev-vdW-DF2 single point on a slab in our DFT code, with a search for lower electronic states, 6 runs (108 to 109 atoms): 48 to 379 s each on 16 vCPUs (AMD EPYC, Intel Xeon).", "a search for a fragment's poses with the learned potential PET-MAD (89 atoms): 42 s on 16 vCPUs (AMD EPYC).", "a search for a fragment's poses among spectators with the learned potential PET-MAD (109 atoms): 566 s on 16 vCPUs (AMD EPYC).", "r²SCAN+rVV10 single point on a slab in our DFT code, with a search for lower electronic states, 3 runs (108 to 109 atoms): 169 to 602 s each on 16 vCPUs (AMD EPYC, Intel Xeon).", "optB88-vdW single point on a slab in our DFT code, with a search for lower electronic states, 3 runs (108 to 109 atoms): 43 to 69 s each on 16 vCPUs (AMD EPYC).", "RPBE single point on a slab in our DFT code, with a search for lower electronic states, 3 runs (108 to 109 atoms): 33 to 76 s each on 16 vCPUs (AMD EPYC, Intel Xeon).", "rev-vdW-DF2 force constants of an adsorbate by finite differences in our DFT code (109 atoms): 256 s on 16 vCPUs (Intel Xeon)."]}